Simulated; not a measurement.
{"material": "amorphous Si₄₃N₂₇C₂₁H₉ at 2.429 g/cm³", "nominal_atomic_percent": {"C": 21.0, "H": 9.0, "N": 27.0, "Si": 43.0}, "how_its_cells_were_made": "Learned potentials (NEPs) cooled 6 melts of about 109 atoms (starting temperature 3800 to 4000 K) at 8.2 to 35 K/ps, at the stated density. Of several coolings of each, the amorphous one of lowest energy was annealed by the learned potential PET-MAD. The amorphous ones were 4 from the NEP fitted to PBEsol. VASP, in r²SCAN+rVV10 without spin, then relaxed each glass's atoms at 0 K. Springs hindered gas molecules from forming while it was hot. The density is an input. So fast a quench leaves far more dangling bonds than a real film has, and the composition may really crystallise or unmix.", "cell": "Number 3 of 4. One cell's values scatter about the glass's.", "atoms_in_the_cell": {"C": 23, "H": 10, "N": 30, "Si": 48}, "structure": {"method": "A learned potential's quench, last relaxed in r²SCAN+rVV10 by our DFT code.", "cubic_cell_side_angstrom": 11.199, "positions_angstrom": {"C": [[3.43, 2.56, 6.91], [2.98, 8.22, 8.36], [10.27, 0.03, 10.06], [4.53, 5.74, 2.72], [7.27, 10.38, 10.79], [6.81, 0.66, 7.88], [10.43, 8.58, 1.96], [7.84, 4.44, 4.72], [2.2, 0.16, 8.65], [10.62, 11.05, 4.15], [8.78, 8.66, 8.81], [4.7, 9.76, 6.76], [3.58, 7.21, 5.45], [1.69, 9.56, 5.78], [5.58, 5.31, 10.75], [7.37, 6.42, 2.06], [4.77, 10.25, 9.77], [4.34, 5.34, 8.22], [2.3, 1.0, 4.19], [2.24, 4.35, 4.44], [4.85, 8.02, 1.01], [2.22, 9.62, 2.58], [6.75, 0.15, 4.82]], "H": [[7.81, 0.31, 5.09], [10.61, 6.81, 8.04], [1.25, 2.71, 8.68], [7.72, 2.97, 8.92], [1.42, 2.62, 0.2], [0.05, 6.56, 9.81], [3.04, 1.36, 3.45], [4.12, 1.71, 6.73], [10.55, 8.81, 0.9], [8.54, 5.06, 7.38]], "N": [[0.41, 9.17, 8.61], [3.04, 5.56, 11.05], [1.6, 6.14, 6.67], [0.47, 0.45, 1.53], [10.3, 8.5, 6.12], [4.89, 4.73, 5.41], [6.19, 10.98, 2.32], [7.32, 1.86, 1.72], [10.9, 0.22, 7.02], [0.64, 2.94, 6.07], [5.87, 7.97, 9.33], [9.14, 11.17, 1.5], [3.36, 3.24, 1.79], [6.29, 3.18, 6.71], [2.98, 0.62, 0.38], [8.22, 9.29, 3.15], [9.91, 2.54, 0.64], [0.52, 2.71, 2.87], [3.51, 2.88, 9.95], [10.46, 5.38, 5.68], [0.71, 7.38, 4.21], [0.84, 4.76, 1.47], [9.24, 6.8, 3.84], [2.25, 9.44, 11.01], [9.25, 4.27, 2.29], [0.79, 6.94, 10.39], [5.73, 8.49, 3.9], [1.97, 7.25, 1.6], [5.57, 2.79, 3.66], [9.12, 2.67, 6.71]], "Si": [[5.75, 9.02, 10.83], [6.31, 11.16, 9.42], [7.54, 2.36, 7.58], [10.29, 0.83, 0.51], [2.6, 2.1, 8.54], [10.28, 8.25, 7.88], [6.7, 9.89, 3.59], [0.58, 1.01, 3.27], [10.57, 1.84, 6.48], [5.75, 7.21, 2.65], [3.12, 10.82, 10.18], [3.99, 4.6, 9.94], [2.71, 10.29, 4.31], [4.38, 6.17, 0.75], [2.67, 9.89, 7.32], [0.26, 10.94, 8.69], [2.87, 2.37, 0.34], [6.39, 1.35, 3.16], [1.85, 3.83, 2.67], [10.73, 3.61, 1.77], [8.94, 10.01, 9.94], [4.99, 3.89, 2.35], [1.55, 8.33, 9.64], [8.79, 7.76, 2.53], [9.7, 10.18, 2.78], [4.68, 8.92, 8.46], [3.19, 6.6, 7.3], [2.26, 2.57, 5.39], [6.01, 11.06, 6.5], [8.41, 5.36, 3.34], [4.45, 8.81, 5.07], [1.79, 7.64, 5.53], [0.89, 8.14, 2.65], [4.73, 3.98, 6.94], [7.37, 7.8, 8.02], [8.37, 3.18, 1.23], [1.51, 6.02, 0.49], [10.38, 7.05, 5.04], [1.83, 10.76, 1.18], [6.03, 6.11, 9.09], [0.86, 4.77, 5.74], [11.08, 10.15, 5.7], [3.07, 8.55, 1.32], [8.97, 4.46, 6.09], [3.75, 5.57, 4.45], [6.27, 3.76, 5.03], [7.47, 0.17, 1.2], [6.76, 4.83, 0.89]]}}, "density": {"method": "It's an input.", "g_per_cm3": 2.43}, "pressure": {"method": "The static pressure at that density, in r²SCAN+rVV10 by our DFT code.", "known_error": "It was within 1.5 GPa of VASP's in 19 films. It depends on the quench, and isn't a prediction of a deposited film's stress.", "gpa": -6.6}, "thermal_conductivity": {"method": "Calculated by the harmonic theory of Allen and Feldman, in r²SCAN+rVV10 without spin, by our plane-wave PAW DFT code. That relaxed the cell's atoms again at its volume, to 0.003 eV/Å, and found its force constants by perturbation theory, at 500 eV and the k-point (¼, ¼, ¼). They were interpolated to 4×4×4 wavevectors, with the long-ranged forces of the Born charges. A mode's diffusivity sums its couplings to the others by the heat flux, and we gave that sum's delta function a Gaussian's standard deviation of 1.6 meV, which is four spacings of the lower half of the modes. The modes have Bose–Einstein statistics, and the structure is frozen at every temperature. Anharmonicity, the long free paths of sound waves, any electrons' heat and a film's interfaces are left out.", "known_error": "It failed its check, and can read far too low. For 17 films of silicon nitride, silicon and carbon at room temperature, it gave a median 0.7 of the measured value, and 0.4 to 1.0 for eight in ten. It told them apart no better than one constant does. Hydrogenated silicon came out at a third of the measured value, and a bulk diamond-like carbon at under a tenth. Three carbon films read 0.8 to 1.5 at room temperature, and 0.4 to 0.9 at 100 K.", "cautions": ["Some of these results are doubtful; see the notes after them."], "at_300_k_w_per_m_k": 1.11, "along_x_y_and_z_at_300_k_w_per_m_k": [1.1, 1.23, 0.986], "by_temperature_w_per_m_k": {"100 K": 0.437, "150 K": 0.688, "200 K": 0.873, "250 K": 1.01, "300 K": 1.11, "400 K": 1.23, "500 K": 1.31, "600 K": 1.35}, "notes_on_the_results": {"cautions": ["In this cell, halving or doubling the Gaussian changes the value at 100 K by 16%."]}}, "dielectric_response": {"method": "Perturbation theory in r²SCAN+rVV10 by our DFT code, on a shifted 2×2×2 mesh, with the ions' part from the harmonic modes at Γ. One soft mode can dominate that part in a cell.", "known_error": "These weren't checked against measurements, and defect levels in a quenched cell's gap can inflate them. In 16 cells the electronic constant was a median 7% above that of a method in VASP, and the static one 11%.", "electronic_dielectric_constant": 5.23, "static_dielectric_constant": 8.91, "mean_born_charges_e": {"C": -2.27, "H": -0.2, "N": -2.63, "Si": 2.77}}, "notes_on_the_results": {"remarks": ["2 of the 6 melts ended with crystallites or stacked layers, and are left out."]}, "run_times": ["r²SCAN+rVV10 relaxation, perturbation theory with a field and Allen–Feldman sums in our DFT code (111 atoms): 748 s on 16 vCPUs (AMD EPYC)."]}